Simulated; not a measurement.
{"material": "amorphous Co₄₅Fe₂₈B₂₂Sc₅", "nominal_atomic_percent": {"B": 22.0, "Co": 45.0, "Fe": 28.0, "Sc": 5.0}, "how_its_cells_were_made": "The learned potential PET-OMat-S 1.0 cooled 4 melts of about 100 atoms (starting temperature 2500 to 2900 K) at 69 to 80 K/ps, with its pressure corrected to DFT's, to 45% of their starting temperature, and then to 300 K in a few ps. VASP, in r²SCAN at one k-point, with collinear spin from a ferromagnetic start, then relaxed each glass's atoms and volume at 0 K. So fast a quench leaves more disorder than a real glass has, and the composition may really crystallise or unmix.", "cell": "Number 4 of 4. One cell's values scatter about the glass's.", "atoms_in_the_cell": {"B": 22, "Co": 45, "Fe": 28, "Sc": 5}, "structure": {"method": "A learned potential's quench, relaxed in r²SCAN by VASP.", "cubic_cell_side_angstrom": 10.122, "positions_angstrom": {"B": [[1.14, 3.76, 9.92], [6.93, 1.49, 9.88], [5.79, 9.24, 8.42], [6.91, 5.21, 9.89], [0.95, 6.45, 7.48], [3.37, 0.68, 10.08], [8.67, 8.84, 3.17], [8.38, 3.51, 6.3], [8.37, 0.55, 0.35], [5.81, 2.45, 5.65], [0.93, 4.59, 4.91], [0.5, 1.24, 5.6], [5.22, 9.57, 4.93], [4.64, 3.54, 8.58], [4.04, 5.42, 7.64], [8.66, 0.32, 2.26], [7.76, 1.28, 3.65], [2.38, 1.22, 1.3], [0.71, 3.7, 3.4], [0.6, 3.45, 8.31], [5.52, 8.2, 1.46], [6.21, 4.18, 5.86]], "Co": [[1.73, 9.67, 5.03], [0.24, 0.95, 1.3], [3.42, 1.85, 7.84], [9.51, 6.9, 2.57], [7.84, 1.56, 5.73], [0.35, 5.43, 9.12], [4.34, 3.65, 6.61], [2.27, 5.2, 0.54], [7.39, 7.5, 1.93], [7.38, 3.34, 4.16], [1.96, 8.11, 6.89], [8.28, 4.53, 8.22], [1.57, 1.84, 9.42], [2.55, 9.49, 8.72], [7.73, 5.41, 5.91], [5.75, 5.95, 1.53], [6.67, 9.67, 2.51], [6.16, 3.37, 9.94], [0.59, 9.17, 2.79], [5.71, 1.3, 4.0], [0.99, 7.09, 1.0], [9.3, 2.66, 2.64], [4.46, 5.29, 9.73], [5.53, 7.82, 3.62], [9.15, 8.85, 0.95], [6.62, 9.56, 0.23], [4.34, 8.92, 10.02], [3.73, 7.95, 5.23], [7.97, 7.32, 4.36], [7.28, 9.56, 4.7], [1.54, 0.6, 7.14], [4.4, 7.45, 7.81], [5.85, 0.59, 6.5], [9.5, 0.5, 4.15], [3.68, 2.85, 0.2], [9.81, 2.88, 4.98], [5.01, 5.88, 5.78], [3.96, 6.08, 3.72], [3.72, 4.54, 2.11], [4.95, 3.74, 4.29], [5.15, 0.98, 8.93], [9.59, 2.09, 7.35], [8.08, 8.48, 8.85], [3.62, 1.56, 5.3], [10.11, 4.79, 1.43]], "Fe": [[6.49, 5.56, 3.8], [7.32, 1.84, 1.74], [1.61, 3.07, 1.67], [2.23, 7.72, 3.3], [7.78, 4.59, 1.76], [1.59, 5.53, 3.02], [3.88, 9.65, 6.76], [3.62, 7.09, 1.35], [1.49, 1.48, 3.53], [8.58, 6.41, 0.05], [9.99, 0.2, 9.1], [0.06, 4.71, 6.72], [2.53, 6.86, 9.0], [6.11, 5.25, 7.89], [6.14, 7.23, 9.55], [0.37, 8.0, 8.96], [1.73, 2.93, 6.36], [5.13, 1.16, 1.16], [8.91, 6.75, 7.5], [3.71, 2.2, 2.77], [2.55, 4.18, 8.36], [7.62, 0.54, 8.22], [5.7, 3.45, 2.16], [1.83, 9.27, 0.76], [2.71, 3.75, 4.32], [2.51, 5.65, 6.15], [9.15, 4.98, 3.9], [6.71, 2.74, 7.66]], "Sc": [[3.75, 9.7, 2.86], [9.35, 9.44, 6.53], [0.34, 7.07, 5.07], [9.01, 2.86, 9.95], [6.49, 7.91, 6.47]]}}, "density": {"method": "The volume that VASP's r²SCAN gave after the learned potential's quench.", "known_error": "Against 31 measured amorphous metals it was 3% high on average, and its root-mean-square error in a change was 9%.", "g_per_cm3": 7.49}}